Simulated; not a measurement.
{"formula": "Au3NbTe4", "space_group": "P-43m", "property": "Seebeck coefficient against doping and temperature", "of": {"carriers": "electrons"}, "method": {"name": "Boltzmann equation at a constant relaxation time, on HSE06's bands with spin–orbit coupling", "program": "The DFT code and BoltzTraP2 26.3.1", "known_error": "In our only tests with gaps over 1 eV in r²SCAN, on three oxides and TiCoSb, whose gaps reach 2.2 eV, it fell short of all 14 measured coefficients, typically by a third. Our tests had bands that were fitted to HSE06's levels at fewer k-points."}, "notes": ["Each mass is that of one parabolic band with as many electrons and the same conductivity or Seebeck coefficient.", "While one sign of carrier conducts, the coefficient depends on how the relaxation time changes with energy, and not on its length. The second set of values has scattering in proportion to the density of states, which in doped crystals missed measurements by more, nearly always falling short, and sometimes had the wrong sign.", "Doping only moves the Fermi level in the static crystal's bands, which is crude at 10²¹ per cm³. Phonon drag and polarons are left out, and whether the crystal can be so doped or so heated isn't calculated.", "The remaining notes are on the crystal's structure and ground state.", "Without spin–orbit coupling, a narrow gap in r²SCAN+rVV10 of a compound of Sb, Te, Hg or Tl can be too wide as well as too narrow."], "caution": "Some of these results are doubtful; see the notes after them.", "values": {"net_doping_per_cm3": [1e+18, 1e+19, 1e+20, 1e+21], "seebeck_coefficient_microvolt_per_K": {"300 K": [-732, -534, -338, -156], "600 K": [-792, -594, -395, -196], "900 K": [-808, -621, -423, -223]}, "seebeck_coefficient_with_scattering_by_density_of_states_microvolt_per_K": {"300 K": [-641, -443, -254, -119], "600 K": [-765, -566, -370, -186], "900 K": [-539, -608, -413, -219]}, "conductivity_over_relaxation_time_1e18_per_ohm_m_s": {"300 K": [0.017, 0.17, 1.6, 14], "600 K": [0.012, 0.12, 1.2, 12], "900 K": [0.01, 0.1, 1.0, 9.5]}, "undoped_seebeck_coefficient_microvolt_per_K": {"900 K": 599}, "undoped_seebeck_coefficient_with_scattering_by_density_of_states_microvolt_per_K": {"900 K": 787}, "undoped_conductivity_over_relaxation_time_1e18_per_ohm_m_s": {"900 K": 0.0023}, "undoped_carriers_of_each_sign_per_cm3": {"900 K": 3.2e+16}, "fermi_level_above_the_conduction_band_bottom_eV": {"300 K": [-0.15, -0.09, -0.03, 0.04], "600 K": [-0.36, -0.24, -0.12, 0.01], "900 K": [-0.59, -0.42, -0.23, -0.04]}, "conductivity_mass_in_electron_masses": {"300 K": [1.7, 1.7, 1.7, 1.9], "600 K": [2.3, 2.3, 2.3, 2.4], "900 K": [2.8, 2.8, 2.8, 3.0]}, "seebeck_mass_in_electron_masses": {"300 K": [6.3, 6.3, 6.4, 6.5], "600 K": [5.1, 5.0, 5.0, 4.7], "900 K": [4.2, 4.2, 4.1, 3.9]}, "highest_power_factor_over_relaxation_time_1e10_W_per_m_K2_s": {"300 K": 35, "600 K": 44, "900 K": 47}, "doping_at_that_power_factor_per_cm3": {"300 K": 9e+20, "600 K": 1e+21, "900 K": 1e+21}, "seebeck_coefficient_at_that_power_factor_microvolt_per_K": {"300 K": -168, "600 K": -196, "900 K": -223}, "gap_of_these_bands_eV": 1.46}, "structure": {"cell": {"a": 6.209}, "sites": [["Au", "3c", 0, 0.5, 0.5], ["Nb", "1b", 0.5, 0.5, 0.5], ["Te", "4e", 0.2462, 0.2462, 0.2462]], "relaxed_in": "r²SCAN+rVV10", "starting_structure": "a calculated one from the Alexandria database"}, "ground_state": {"method": "r²SCAN+rVV10", "program": "dft", "energy_above_hull_meV_per_atom": 1, "magnetic_order": "none"}, "notes_on_the_results": {"notes": ["HSE06's levels were calculated at every k-point. A rough fit to them, from r²SCAN's bands, served only to choose the first of those k-points.", "The bands have a gap of 1.46 eV, against a gap of 1.11 eV in r²SCAN with spin–orbit coupling.", "Within 0.3 eV of their bottom, the conduction bands have minima at a point near k = (0.5, 0.5, 0.18) (6 valleys, 0.01 eV higher), at a point near k = (0.33, 0, 0) (6 valleys, 0.03 eV higher), at X (3 valleys, 0.17 eV higher), at a point near k = (0.3, 0.28, 0.02) (12 valleys, in one spin–orbit branch, 0.24 eV higher) and further off at other points. Here k is in the reciprocal axes of the conventional cell. Valleys with a barrier of under 15 meV between them count as one. Where the coupling parts the spins, a valley that is named for a point may lie beside it. Where two bands cross, the interpolation can make the crossing look like a valley.", "The sums count the calculated bands' states within 1.2 eV of the band edges, with BoltzTraP2's limit on the Fermi function's argument (fd._FD_XMAX) set to 60. For the second set, our script finds the mean squared velocity at each energy in bins of 0.005 meV, on up to eight randomly shifted k-meshes.", "BoltzTraP2 interpolated the bands from 129 k-points that symmetry leaves distinct, and misses further points near the edges by about 3 meV. As a check, the sums were repeated with those further points in the interpolation, with other random shifts. That changes the given tables of Seebeck coefficients and conductivities by 1% or less, with a coefficient's size taken as at least 86 μV/K and at most 500.", "The undoped crystal's own electrons and holes change the coefficient by 10 μV/K or more up to 10¹⁸ per cm³ at 900 K, and the second set's often at heavier doping and lower temperature too. Those values hang on the gap, and on giving electrons and holes the same relaxation time.", "The undoped values hang on the gap, and the coefficient above all on the assumption that electrons and holes have the same relaxation time. At 900 K they hold only for a perfect crystal, since a real one's defects can outnumber so few carriers. At 300 and 600 K so few carriers cross the gap that they aren't given.", "The highest power factor is sought among the dopings of 10¹⁷ to 10²¹ per cm³ that give the coefficient the carriers' own sign, and leave the Fermi level within 0.5 eV of the gap. At 600 and 900 K it is still rising at one of those limits."]}, "run_times": {"this_property": ["r²SCAN single point, 2 runs (8 atoms): 8 s (54 k-points) and 11 s (256 k-points) on 4 vCPUs (AMD EPYC).", "r²SCAN single point with band energies, 2 runs (8 atoms, 54 k-points): 11 s (bands at 14 k-points) and 13 s (bands at 19 k-points) on 4 vCPUs (AMD EPYC).", "r²SCAN+SOC single point with band energies, 3 runs (8 atoms, 54 k-points): from 16 s (bands at 19 k-points) to 42 s (bands at 91 k-points) on 16 vCPUs (Intel Xeon), summing to 85 s.", "r²SCAN+SOC single point with band energies, 3 runs (8 atoms, 54 k-points): from 12 s (bands at 4 k-points) to 16 s (bands at 8 k-points) on 4 vCPUs (AMD EPYC), summing to 41 s.", "Gaussian-process model of a hybrid's correction to the bands, 3 runs: 1 to 2 s each on 4 vCPUs (AMD EPYC), summing to 5 s.", "HSE06+SOC single point with band energies, 3 runs (8 atoms, 3×3×3 k-mesh, light settings): from 2.0 min (bands at 9 k-points) to 8.1 min (bands at 12 k-points) on 16 vCPUs (Intel Xeon), summing to 13 min.", "HSE06+SOC single point with band energies, 4 runs (8 atoms, 3×3×3 k-mesh, light settings): from 3.7 min (bands at 6 k-points) to 27 min (bands at 53 k-points) on 16 vCPUs (Intel Xeon), summing to 74 min.", "BoltzTraP2, band interpolation and Boltzmann transport, 2 runs (8 atoms, 18 bands): 61 s (129 irreducible k-points) and 70 s (165 irreducible k-points) on 4 vCPUs (Intel Xeon).", "BoltzTraP2, band interpolation and search for valleys (8 atoms, 18 bands, 129 irreducible k-points): 12 s on 4 vCPUs (Intel Xeon).", "Together these used 24 vCPU-hours."]}}